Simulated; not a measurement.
{"formula": "La3YRu8P8", "space_group": "P4/mmm", "property": "Mössbauer parameters", "of": {"nucleus": "99Ru"}, "method": {"name": "r²SCAN", "program": "dft", "known_error": "In our tests its isomer shifts missed 11 measured ones by 0.06 mm/s on average, of a range of 1.9."}, "notes": ["The parameters are for atoms at rest. Velocities are for the γ ray of 89.4 keV. The coupling is eQVzz, for the excited level's tabulated quadrupole moment Q of +231 mb (Stone, IAEA, INDC(NDS)-0833, 2021). A site's number counts its element's sites in the structure's order.", "The isomer shift is against Ru metal, from the density at the nucleus by a straight line that is fitted to the measured shifts of 11 sites. Four of those are complex ions, which we calculated in salts of our own choice. We haven't compared this nucleus's calculated couplings with measured ones."], "structure": {"cell": {"a": 4.026, "c": 21.266}, "sites": [["La", "1a", 0, 0, 0], ["La", "2h", 0.5, 0.5, 0.2591], ["Y", "1b", 0, 0, 0.5], ["Ru", "4i", 0, 0.5, 0.129], ["Ru", "4i", 0, 0.5, 0.388], ["P", "2g", 0, 0, 0.183], ["P", "2g", 0, 0, 0.3328], ["P", "2h", 0.5, 0.5, 0.0752], ["P", "2h", 0.5, 0.5, 0.4425]], "relaxed_in": "r²SCAN", "starting_structure": "a guess, made by putting other elements into another crystal's structure, and relaxing or resizing it with learned potentials"}, "values": {"sites": {"Ru1": {"isomer_shift_mm_per_s": -0.4, "quadrupole_coupling_mm_per_s": 0.28, "Vzz_1e21_V_per_m2": 3.67, "asymmetry": 0.02, "Vzz_axis": "along c"}, "Ru2": {"isomer_shift_mm_per_s": -0.42, "quadrupole_coupling_mm_per_s": 0.14, "Vzz_1e21_V_per_m2": 1.8, "asymmetry": 0.66, "Vzz_axis": "along c"}}, "mean_isomer_shift_mm_per_s": -0.41}, "ground_state": {"method": "r²SCAN", "program": "dft", "energy_above_hull_meV_per_atom": 0, "magnetic_order": "none"}, "notes_on_the_results": {"notes": ["By Löwdin's projections, Ru1's d orbitals hold 7.50 electrons, and dxy + dx²−y² − (dxz + dyz)/2 − dz² is −0.20, with z along the axis of Vzz; Ru2's d orbitals hold 7.52 electrons, and dxy + dx²−y² − (dxz + dyz)/2 − dz² is −0.18, with z along the axis of Vzz. These counts move charge from anions to cations, so they compare only between sites with like neighbours, and to about 0.03 electron. A positive imbalance makes Vzz more positive, but uneven p orbitals, which aren't counted, often outweigh it."]}, "run_times": {"this_property": ["r²SCAN single point with electric field gradients, 2 runs (20 atoms): 14 s (288 k-points) and 20 s (512 k-points) on 16 vCPUs (AMD EPYC).", "r²SCAN single point (20 atoms, 288 k-points): 19 s on 16 vCPUs (AMD EPYC).", "Together these used 14 vCPU-minutes."]}}